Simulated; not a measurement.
{"fragment": "CH2OH", "formula": "CH3O", "covered_by": "PhEt*, 3 in the cell, or 1.7 a nm²", "abbreviations": {"PhEt": "ethylbenzene, C8H10"}, "face": "Mo(110)", "about": "Part of a network of reactions for the thermal atomic layer deposition of Mo on itself. The slab was cut from the crystal at rev-vdW-DF2's lattice (a = 3.149 Å), and is 6.7 Å thick, with its lowest 50% of atoms held. In rev-vdW-DF2's tests of this slab with Cl, CO and an adatom, a finer k-mesh than the energies' moved an energy of adsorption by up to 0.03 eV (1.5%), a wider cell (where the site was the same) by 0.02 eV (0.8%), and more held layers by 0.02 eV (0.9%), where the percentages are of those energies' mean size. ", "method": "Plane-wave PAW DFT in our DFT code. rev-vdW-DF2 made the structures and vibrations, from starts that learned potentials proposed, and r²SCAN+rVV10, optB88-vdW and RPBE are single points on those structures. optB88-vdW is close kin to rev-vdW-DF2, so their agreement shows little. RPBE has no dispersion, so it binds large fragments too weakly, to the slab and to each other. A star marks what is adsorbed. Energies are electronic, with no zero-point energy unless they say so. PET-MAD ran with D3 dispersion. The slab is Mo100, with its lowest 50 atoms held, in a cell of 1.75 nm² by 25 Å, with a dipole correction. Its k-mesh is 2×2 shifted for structures and 3×3 for energies, which are extrapolated from a Gaussian smearing of 0.2 eV. Each energy had a search for lower electronic states. rev-vdW-DF2's also tested for a magnet, and the other methods have spin only where it found one. In a bond or a structure the slab's atoms are marked (s) and the layer's (l), and z is from the slab's highest atom under the layer alone. Atoms count as bonded within 1.22 times the sum of their covalent radii plus 0.1 Å, and hollows of different stacking aren't told apart. Wavenumbers are with the slab held still, so by the reduced mass the stretch of a bond to one of its atoms is too low, by up to about half where that atom is much the lighter. The layer is held still too, so the stretch of a heavy atom's bond to one of its light atoms can be several times too low. The layer's copies are spectators, and whatever the equation names is added to them. Every structure has that same count, which stay whole on the slab but are arranged anew, and its energy is taken against the layer alone, as its own search arranged it, which needn't be the lowest way. What is added can squeeze the spectators into the rest of a small cell, which can cost more than on a wide face at this coverage. Only a metal atom that is added, bare or in a complex, may bond to spectators, and not if one of its ligands is their like. Any other bond to one counts as another species, and so as another step. Whether such a layer would form, or last at a process's temperature, isn't tested here.", "the_layer_alone_in_rev-vdW-DF2": {"copies_by_their_bonds": {"C to 1 Mo (×3); C to 2 Mo (×2); C to 3 Mo": 3}}, "known_errors": ["Against 9 binding energies of H, O and small molecules on Ru, Rh and Ir, derived from measurements, the mean absolute error was 0.33 eV (29% of the mean size) in rev-vdW-DF2, 0.49 (43%) in r²SCAN+rVV10, 0.33 (29%) in optB88-vdW and 0.29 (25%) in RPBE. In rev-vdW-DF2, all of them were too strong. RPBE's error is mostly that of NH₃ and two alkanes, which it binds too weakly or not at all. In rev-vdW-DF2, 7 differences between them of over 0.2 eV (0.61 on average) were 25% off, and 100% had the right sign. So rev-vdW-DF2 missed our pass mark (0.2 eV and 25%, with differences under 50% off and 85% right in sign). Trends between faces are barely tested. No measured case had a halogen, a precursor or a large ligand, or was on Mo or a compound.", "That check is of clean faces. Among spectators only two values were checked, water's binding among O on Ru and CO's barrier to burning among O on Rh (with 0.44 of a layer, against the measured 0.5), and the mean absolute error was 0.18 eV (20% of the mean size) in rev-vdW-DF2, 0.33 (37%) in r²SCAN+rVV10, 0.18 (21%) in optB88-vdW and 0.27 (30%) in RPBE. These are too few for a pass.", "A lower arrangement may exist. A fragment that is no step's reactant has seldom had such a start.", "Of 161 random states and tops on covered faces, a search twice as long from another seed found one lower by over 0.1 eV for 29 (18%), by 1.12 eV at most, and only a higher one for 25. It found one for 1 of the 2 that had none.", "In 14 random cases with no spin in the narrower cells, VASP's r²SCAN+rVV10 gave the saddles' heights over their two ends within 0.008 eV of this program's on average (1.0% of their mean size), and 0.04 eV at worst."], "search": "The learned potential PET-MAD relaxed 73 starts, and then 32 changes to the lowest. Some were set aside, as a spectator broke up (4 starts); it bonded to a spectator (4 starts). Another learned potential relaxed the lowest again. DFT relaxed 4 of the proposed structures.", "reaction": "CH4(g) + H2O(g) → CH2OH* + 1.5 H2(g)", "its_energy_eV": {"covered": {"rev-vdW-DF2": 0.62, "r²SCAN+rVV10": 0.62, "optB88-vdW": 0.61, "RPBE": 1.65, "range": "1.04 eV, 119% of their mean size (0.01 eV without RPBE)", "signs": "agree"}, "clean": {"rev-vdW-DF2": 0.48, "r²SCAN+rVV10": 0.46, "optB88-vdW": 0.48, "RPBE": 1.33}}, "rise_from_the_clean_face_eV": {"rev-vdW-DF2": 0.14, "r²SCAN+rVV10": 0.16, "optB88-vdW": 0.12, "RPBE": 0.32, "range": "0.20 eV, 108% of their mean size (0.04 eV without RPBE)", "signs": "agree"}, "in_rev-vdW-DF2": {"bonded": "C to 2 Mo; H to 1 Mo; O to 1 Mo", "bonded_on_the_clean_face": "C to 2 Mo; O to 1 Mo", "bonds_to_the_slab_Å": {"C1–Mo(s)": [2.24, 2.47], "H3–Mo(s)": [2.16], "O4–Mo(s)": [2.27]}, "own_bonds_Å": {"C1–H2": 1.11, "C1–H3": 1.14, "C1–O4": 1.5, "O4–H5": 0.98}, "bader_charge_e": -0.57, "bader_charges_e": {"C1": -0.04, "H2": 0.02, "H3": -0.04, "O4": -1.06, "H5": 0.54}, "work_function_eV": {"the_layer_alone": 3.58, "with_it": 3.48}, "wavenumbers_cm-1": "127 164 262 308 390 436 462 753 1061 1136 1207 1339 2587 2882 3511", "to_the_nearest_spectators_Å": ["H5–H(l) 2.11", "H3–H(l) 2.23", "H2–H(l) 2.48"], "structure_Å": "C1 0.00 0.00 1.75; H2 -0.55 0.59 2.51; H3 1.09 0.22 1.98; O4 -0.21 -1.44 2.09; H5 0.58 -1.80 2.55; Mo(s) -1.12 0.51 -0.12; Mo(s) 1.55 0.43 -0.12; Mo(s) -0.21 -2.14 -0.07; H(l) 2.41 -2.84 2.64; H(l) 2.24 1.85 2.97; H(l) -3.02 0.36 2.61"}, "notes": ["Some of the clean face's values are from a cell of another width."], "run_times": ["a search for a fragment's layers with the learned potential PET-MAD (226 atoms): 3,383 s on 16 vCPUs (AMD EPYC).", "anneals by molecular dynamics, and relaxations with a learned potential, and not DFT (154 atoms): 136 s on one shared H100.", "relaxations with a learned potential, and not DFT, 2 runs (154 to 159 atoms): 2 s each on one shared H100.", "rev-vdW-DF2 relaxation of a slab in our DFT code, 9 runs (154 to 159 atoms): 256 to 760 s each on 16 vCPUs (AMD EPYC, Intel Xeon).", "a run of our DFT code that needed more memory, 2 runs (154 to 159 atoms): 186 to 396 s each on 16 vCPUs (AMD EPYC).", "rev-vdW-DF2 single point on a slab in our DFT code, with a search for lower electronic states, 2 runs (154 to 159 atoms): 259 to 987 s each on 32 vCPUs (AMD EPYC, Intel Xeon).", "a search for a fragment's poses with the learned potential PET-MAD (105 atoms): 351 s on 16 vCPUs (AMD EPYC).", "a search for a fragment's poses among spectators with the learned potential PET-MAD (159 atoms): 541 s on 16 vCPUs (Intel Xeon).", "rev-vdW-DF2 single point on a slab in our DFT code, with a search for lower electronic states, 2 runs (154 atoms): 61 to 548 s each on 16 vCPUs (AMD EPYC).", "r²SCAN+rVV10 single point on a slab in our DFT code, with a search for lower electronic states, 2 runs (154 to 159 atoms): 332 to 349 s each on 16 vCPUs (AMD EPYC).", "optB88-vdW single point on a slab in our DFT code, with a search for lower electronic states, 2 runs (154 to 159 atoms): 115 to 117 s each on 16 vCPUs (AMD EPYC).", "RPBE single point on a slab in our DFT code, with a search for lower electronic states, 2 runs (154 to 159 atoms): 88 to 118 s each on 16 vCPUs (AMD EPYC).", "rev-vdW-DF2 force constants of an adsorbate by finite differences in our DFT code (159 atoms): 1,441 s on 16 vCPUs (AMD EPYC)."]}